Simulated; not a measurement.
{"formula": "MnRuAs6", "space_group": "C2/m", "property": "orbital make-up of the electronic states", "method": {"name": "r²SCAN, with Löwdin's projections of the states", "program": "our DFT code", "known_error": "In our tests on 61 crystals, our DFT code and VASP agreed within 0.05 eV on a centre and 1 point on a share nine times in ten, but another choice of orbitals often changes a share by 10 to 60% of itself, and typically moves a centre by 0.1 eV, or by 0.3 for an early metal's d and 0.7 for a metal's p."}, "notes": ["Our DFT code projects the states on free atoms' orbitals, made orthogonal by Löwdin's method, and our own script averages over energy, so counts and shares are approximate.", "A shell's centre is the mean energy of the middle 80% of its filled states, over all its element's atoms, and its marks are the means around their 10% and 90% points. Its count includes its share of the bonds, so a formally empty shell has one too.", "Energies are from the Fermi level, and states are counted down to −12 eV, or −17 for As 4s and As 4p. A shell may have gaps between its marks, so its centre is a mean and needn't be a level. Weight in a distant band can pull a mark far out, and the centre too.", "Densities of states are of both spins, and are converged to about 5%, except beside narrow peaks and in dips. Those at the Fermi level are averaged over about 0.1 eV, so beside a steep edge they take in its tail.", "The rest of the states lies in shells that aren't named, such as most elements' outer s, or in no orbital, as between the atoms. Most metals' empty p shells aren't projected on, so their neighbours' counts and shares take in part of that weight.", "The remaining notes are on the crystal's structure and ground state.", "r²SCAN can give a metal moments that are too large, or that the real one lacks, and can choose the wrong order."], "caution": "The crystal's structure or ground state is in some doubt; see the notes after the results.", "values": {"filled_shells": {"Mn 3d": {"electrons_per_atom": 5.5, "centre_eV": -3.45, "lower_mark_eV": -4.9, "upper_mark_eV": -1.8}, "Ru 4d": {"electrons_per_atom": 7.4, "centre_eV": -2.47, "lower_mark_eV": -5.4, "upper_mark_eV": -1.0}, "As 4s": {"electrons_per_atom": 1.7, "centre_eV": -11.18, "lower_mark_eV": -13.8, "upper_mark_eV": -6.6}, "As 4p": {"electrons_per_atom": 3.4, "centre_eV": -3.58, "lower_mark_eV": -7.9, "upper_mark_eV": -1.2}}, "states_at_the_fermi_level_per_eV_per_atom": 0.071, "mean_states_per_eV_per_atom_in_ranges_from_the_fermi_level": {"−1.5 to 0 eV": 0.51, "−0.3 to 0 eV": 0.048, "0 to 0.3 eV": 0.21, "0 to 1.5 eV": 0.44}, "shares_at_the_fermi_level_percent": {"As 4p": 45, "Mn 3d": 33, "Ru 4d": 9, "As 4s": 7, "the rest": 5}, "states_at_the_fermi_level_per_eV_per_atom_of_its_element": {"Mn 3d": 0.19, "Ru 4d": 0.054, "As 4s": 0.007, "As 4p": 0.042}}, "structure": {"cell": {"a": 12.097, "b": 8.551, "c": 8.574, "beta": 134.88}, "sites": [["Mn", "4e", 0.25, 0.25, 0], ["Ru", "4f", 0.25, 0.25, 0.5], ["As", "4i", 0.1428, 0, 0.7867], ["As", "4i", 0.1594, 0, 0.5145], ["As", "8j", 0.0049, 0.355, 0.355], ["As", "8j", 0.1444, 0.1503, 0.15]], "relaxed_in": "r²SCAN", "starting_structure": "a calculated one from the Alexandria database"}, "ground_state": {"method": "r²SCAN", "program": "our DFT code", "energy_above_hull_meV_per_atom": 21, "magnetic_order": "ferromagnetic", "kind_of_order_is_decided_in_this_method": false}, "notes_on_the_results": {"notes": ["Within 1.5 eV of the Fermi level the density of states, per eV and atom and averaged over about 0.1 eV, is highest (0.96) at −1.10 eV. Within 1.5 eV of the Fermi level it is lowest (0.047) at −0.15 eV.", "The remaining notes are on the crystal's structure and ground state.", "The magnetic order is undecided, since the lowest states are too close to rank with confidence."]}, "run_times": {"this_property": ["Our DFT code, r²SCAN single point with density of states (16 atoms, 6×6×6 k-mesh, 11×11×11 k-mesh for the density of states, spin-polarised): 12 min on 16 vCPUs (Intel Xeon)."]}}